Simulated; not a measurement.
{"formula": "ZrO2", "space_group": "Pbca", "property": "point defect", "of": {"defect": "Hf on Zr's site"}, "method": {"name": "HSE06 supercell at one k-point, with the atoms held where r²SCAN left them after a search in PBEsol, and corrected for its size", "program": "VASP 6.6.1, with our DFT code for the band gap and the permittivities, and pydefect 0.10.1 for the correction"}, "notes": ["Charges from +2 to −2 were calculated, in a supercell of 96 atoms whose images lie 10.5 Å apart. There, at one mean-value k-point, away from Γ, VASP relaxed 16 defect structures with PBEsol, and then, with r²SCAN, the best at each charge that the defect held. A relaxation stops, often at its first step in the second functional, once it is predicted to gain under 4 meV more in the first or 8 meV in the second, and that gain is counted. One that runs out of steps may have up to 50 meV left. The size correction (after Kumagai and Oba) uses a static permittivity of 22 to 28 by axis.", "Where Hf has a partly filled d or f shell, its levels are less sure, since its structures and spins come from semilocal functionals, and a hybrid too can misplace such a shell.", "An electron that might trap itself beside it wasn't sought. This Hf has no valence electron left to give once the defect's charge is 0, so at +2 the further holes are on the host's atoms. Only the nearest neighbours are listed, so longer bonds may be left out.", "The remaining notes are on the crystal's structure and ground state.", "The gap in r²SCAN is typically 20 to 30% too narrow, by our tests."], "caution": "Some of these results are doubtful; see the notes after them.", "structure": {"cell": {"a": 5.099, "b": 10.092, "c": 5.27}, "sites": [["Zr", "8c", 0.247, 0.1156, 0.0342], ["O", "8c", 0.0021, 0.0222, 0.7388], ["O", "8c", 0.1277, 0.7104, 0.3742]], "relaxed_in": "r²SCAN", "starting_structure": "a calculated one from the Materials Project"}, "values": {"host_band_gap_eV": 5.38, "stable_charges": [2, 0], "transition_levels": [{"charges": "+2/0", "above_valence_band_eV": 0.79, "below_conduction_band_eV": 4.59}]}, "ground_state": {"method": "r²SCAN", "program": "our DFT code", "energy_above_hull_meV_per_atom": 13, "magnetic_order": "none"}, "notes_on_the_results": {"notes": ["VASP then ran HSE06 on three of the defect's structures and on the perfect cell, with the atoms held. Those are the states that were stable in r²SCAN or might become so, with any other spin that lay lowest in PBEsol but that neither of the two could hold, and the hybrid hasn't tested any other charge. The valence-band top is the perfect cell's highest level, moved by r²SCAN's step from its k-point to the true top, and the gap of 5.4 eV is HSE06's by our DFT code.", "As the Fermi level rises through the gap, the defect's charge goes from +2 to 0. (+2/0) lies 0.79 eV above the valence-band top and 4.59 eV below the conduction-band bottom. It takes more than one electron at once (negative U), and there the charge +1 lies 0.30 eV higher. No negative state was found to be stable in the gap.", "Counting from the valence-band top, the study from r²SCAN's energies, in the same gap, has (+2/0) at 0.66 eV.", "At a charge of 0, it has 7 O at 2.04 to 2.21 Å, where Zr had 7 O at 2.05 to 2.23 Å. At a charge of +2, it has 7 O at 2.05 to 2.22 Å, where Zr had 7 O at 2.05 to 2.23 Å, and lies 0.3 Å off the site, and one O atom has moved 0.8 Å off its site, and two O have formed a bond of 1.52 Å.", "At a charge of +2, HSE06 leaves a force of 1.1 eV/Å, net of any in the perfect cell, on an atom, so that state might gain up to some tenths of an eV by relaxing.", "In the study in r²SCAN, the last hole at a charge of +2 is bound hardly more deeply, if at all, than one that traps itself in the perfect crystal, which gains 0.59 eV with its self-interaction avoided. So it may belong or pass to the host, and that charge may not be stable. HSE06 often makes so wide a gap too narrow, by a few tenths of an eV or, in the widest, by over 2 eV, so levels may lie further from one edge or both than is given, and one just inside the true gap may be missed.", "The remaining notes are on the crystal's structure and ground state.", "The crystal lies 13 meV per atom above another structure of this formula, a measured one (COD 2300296) in space group P2_1/c."], "on_the_method": {"known_error": "This sort of defect wasn't checked systematically, but donors' levels deeper than 0.1 eV were 0.3 eV from measured ones on average, and anion vacancies' 0.5 eV."}}, "run_times": {"this_property": ["Our DFT code, r²SCAN single point (24 atoms, 48 k-points): 15 s on 4 vCPUs (AMD EPYC).", "Our DFT code, HSE06 single point with band energies (24 atoms, 18 k-points, bands at 3 k-points): 66 s on 16 vCPUs (AMD EPYC).", "Our DFT code, r²SCAN single point with band energies (24 atoms, 64 k-points, bands at 4 k-points): 18 s on 4 vCPUs (AMD EPYC).", "Our DFT code, r²SCAN DFPT Γ-point phonons, permittivity and Born charges with their ground state (24 atoms, 48 k-points, further k-points of its own for the field's response): 71 s on 16 vCPUs (AMD EPYC).", "pydefect, finite-size charge corrections, 22 runs: 2 to 4 s each on 4 vCPUs (AMD EPYC), summing to 54 s.", "Its runs, timed or not, include those on the perfect crystal, and the semilocal search for the defect's structures."]}}